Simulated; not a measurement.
{"formula": "LaSnF7", "space_group": "P2_1/c", "property": "Bader charges", "method": {"name": "r²SCAN, with Bader's analysis of the density", "program": "our DFT code", "known_error": "In our tests on over 100 crystals, our DFT code's and VASP's mean charges of an element differed by 0.01 e in the median, and by about 0.3 e at most, in perchlorates, where our DFT code's match a calculation with all the electrons."}, "notes": ["A Bader charge is not an oxidation state: in a salt it's usually smaller, and in an alloy it also counts how the atoms share the space.", "Our own script averages the atoms' charges, and gives any maximum of the density on a bond between two like atoms of a non-metal or metalloid to those atoms.", "The values leave out spin–orbit coupling.", "The remaining notes are on the crystal's structure and ground state.", "The gap of a halide in r²SCAN is typically 25 to 35% too narrow, by our tests."], "values": {"mean_charges_e": {"La": 2.44, "Sn": 2.87, "F": -0.76}, "mean_basin_volumes_Å3": {"La": 17.8, "Sn": 9.2, "F": 16.1}}, "structure": {"cell": {"a": 9.32, "b": 5.746, "c": 12.536, "beta": 118.23}, "sites": [["La", "4e", 0.1889, 0.2409, 0.2645], ["Sn", "4e", 0.2734, 0.7446, 0.0424], ["F", "4e", 0.0342, 0.7387, 0.9484], ["F", "4e", 0.037, 0.6008, 0.7313], ["F", "4e", 0.2592, 0.5523, 0.1678], ["F", "4e", 0.2697, 0.0219, 0.1335], ["F", "4e", 0.2833, 0.0414, 0.4585], ["F", "4e", 0.2878, 0.5571, 0.4196], ["F", "4e", 0.4876, 0.2344, 0.363]], "relaxed_in": "r²SCAN", "starting_structure": "a calculated one from the Materials Project"}, "ground_state": {"method": "r²SCAN", "program": "our DFT code", "energy_above_hull_meV_per_atom": 0, "magnetic_order": "none"}, "notes_on_the_results": {"notes": ["The basins leave out 6% of the cell, where the density is under 0.001 electrons per bohr³."]}, "run_times": {"this_property": ["Our DFT code, r²SCAN single point with Bader charges (36 atoms, 72 k-points): 21 s on 16 vCPUs (AMD EPYC)."]}}